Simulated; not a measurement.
{"formula": "ScTiFe2", "space_group": "P4/mmm", "property": "plasma frequency and Fermi velocity", "method": {"name": "r²SCAN", "program": "The DFT code and BoltzTraP2 26.3.1", "known_error": "In our tests on 28 metals, its plasma frequencies missed the measured ones by 13% in the median and were mostly too high, most of all in the magnets Fe and FeSn, at 1.7 and 2.6 times the measured."}, "notes": ["BoltzTraP2 interpolated the bands from 288 irreducible k-points. The sums over the Fermi surface are at 300 K, without spin–orbit coupling. The plasma frequency is Drude's, unscreened. All electrons are taken to have one mean free path λ, which isn't calculated. Correlations that make electrons heavier are left out.", "These are the figures of the magnetic order that is given, and can change much with that order.", "The remaining notes are on the crystal's structure and ground state.", "r²SCAN puts the magnetic metals Cr, Fe and Co too low in energy beside many of their compounds, so one that has been made can seem unstable, most of all where that element is among its competing phases.", "r²SCAN can give a metal moments that are too large, or that the real one lacks, and can choose the wrong order."], "structure": {"cell": {"a": 3.149, "c": 6.207}, "sites": [["Sc", "1a", 0, 0, 0], ["Ti", "1b", 0, 0, 0.5], ["Fe", "2h", 0.5, 0.5, 0.2848]], "relaxed_in": "r²SCAN", "starting_structure": "a calculated one from the Alexandria database"}, "values": {"plasma_frequency_eV": 4.93, "rms_fermi_velocity_1e5_m_per_s": 3.84, "resistivity_times_mean_free_path_1e-16_ohm_m2": 8.98, "lowest_plasma_frequency_eV": 4.47, "highest_plasma_frequency_eV": 5.14, "resistivity_times_mean_free_path_along_best_axis_1e-16_ohm_m2": 7.7, "resistivity_times_mean_free_path_along_worst_axis_1e-16_ohm_m2": 13.5, "spin_polarisation_of_current_percent": 39}, "ground_state": {"method": "r²SCAN", "program": "dft", "energy_above_hull_meV_per_atom": 138, "magnetic_order": "ferrimagnetic"}, "notes_on_the_results": {"notes": ["The plasma frequency is 5.14 eV in the ab plane and 4.47 along c, with a root mean square of 4.93.", "The resistivity times λ is 7.70 × 10⁻¹⁶ Ω m² in the ab plane and 13.5 along c, with a harmonic mean of 8.98.", "The mean plasma frequency is 4.11 eV for the majority spin and 2.71 eV for the minority spin, which add in squares. In these sums the two spins have 0.28 and 0.69 states per eV and atom, with root-mean-square velocities of 5.99 and 2.51 × 10⁵ m/s. With one relaxation time, the current's spin polarisation is 39%, in favour of the majority spin."]}, "run_times": {"this_property": ["r²SCAN single point with band energies, 3 runs (4 atoms, 3,388 k-points, spin-polarised): from 9 s (bands at 126 k-points) to 19 s (bands at 320 k-points) on 16 vCPUs, summing to 45 s.", "BoltzTraP2, band interpolation and Boltzmann transport, 2 runs (4 atoms, 12 bands): 23 s (288 irreducible k-points) and 28 s (126 irreducible k-points) on 4 vCPUs (Intel Xeon).", "Together these used 15 vCPU-minutes."]}}